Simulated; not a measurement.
{"formula": "CsKLiCl3", "space_group": "Cmcm", "property": "relaxed structure and formation energy", "method": {"name": "r²SCAN+rVV10", "program": "dft"}, "notes": ["A learned potential took the relaxation's first steps, and DFT finished it. No distortion of lower symmetry was looked for, except any that an order of spins or orbitals brings, so the crystal may be unstable against one.", "The hull is built from a list of measured and predicted phases of these elements, in the same method. Most of those were relaxed by a learned potential and then loosely by DFT, which in a few left the potential's cell as it was.", "A label such as Cl1 counts that element's sites, in the structure's order.", "The formation energy is relative to bcc Cs, bcc K, bcc Li and Cl₂ molecules.", "Our list of phases has no other structure of this formula, so none was compared.", "The gap of a halide in r²SCAN+rVV10 is typically 25 to 35% too narrow, by our tests."], "structure": {"cell": {"a": 4.331, "b": 14.518, "c": 11.721}, "sites": [["Cs", "4c", 0, 0.264, 0.25], ["K", "4a", 0, 0, 0], ["Li", "4c", 0, 0.5438, 0.25], ["Cl", "4c", 0, 0.956, 0.25], ["Cl", "8f", 0, 0.3672, 0.5851]], "relaxed_in": "r²SCAN+rVV10", "before_relaxation": {"source": "a calculated one from the Alexandria database", "space_group": "Cmcm", "cell": {"a": 4.416, "b": 14.96, "c": 12.223}, "sites": [["Cs", "4c", 0, 0.2561, 0.25], ["K", "4a", 0, 0, 0], ["Li", "4c", 0, 0.5344, 0.25], ["Cl", "4c", 0, 0.9478, 0.25], ["Cl", "8f", 0, 0.3747, 0.5932]]}}, "values": {"formation_energy_eV_per_atom": -2.216, "energy_above_hull_meV_per_atom": 36, "cohesive_energy_eV_per_atom": 3.43, "band_gap_eV": 5.77, "gap_is_direct": true, "least_direct_gap_eV": 5.77, "density_g_per_cm3": 2.57, "volume_Å3_per_atom": 30.71, "magnetic_order": "none", "dimensions_of_bonding": 3, "is_polar": false, "nearest_neighbours_Å": {"Li–Cl": 2.32, "K–Cl": 3.0, "Cs–Cl": 3.47}, "neighbours": {"Cs": "8 Cl (4 at 3.47, 2 at 3.53 and 2 at 4.20 Å) and 3 Li (2 at 3.86 and 1 at 4.06 Å) [1 more Cl at 4.47 Å]", "K": "6 Cl (2 at 3.00 and 4 at 3.07 Å) [KCl₆ octahedron, angles 79 to 101°]", "Li": "4 Cl (2 at 2.32 and 2 at 2.51 Å) [LiCl₄ tetrahedron, angles 106 to 119°]", "Cl1": "2 Li at 2.51 Å (119° apart), 2 K at 3.00 Å and 2 Cs at 3.53 Å", "Cl2": "1 Li at 2.32 Å, 2 K at 3.07 Å and 3 Cs (2 at 3.47 and 1 at 4.20 Å)"}, "shortest_distances_of_other_pairs_Å": {"K–Li": 3.7}, "lowest_mixture_of_other_formulas": [{"formula": "Cs3Li2Cl5", "space_group": "Imm2", "share_of_atoms": 0.556, "formation_energy_eV_per_atom": -2.257, "structure_is_from": "the Materials Project"}, {"formula": "KCl", "space_group": "Fm-3m", "share_of_atoms": 0.333, "formation_energy_eV_per_atom": -2.288, "structure_is_from": "the Materials Project"}, {"formula": "LiCl", "space_group": "Fm-3m", "share_of_atoms": 0.111, "formation_energy_eV_per_atom": -2.126, "structure_is_from": "the Materials Project"}], "energy_above_that_mixture_meV_per_atom": 36}, "notes_on_the_results": {"notes": ["Through its 4 Cl, Li shares corners with 2 Li (Li–Cl–Li 119°). That count leaves out Cs and K.", "No moments survive from a start with parallel spins.", "The band gap is direct, at Γ."], "on_the_method": {"known_error": "On compounds with a large volume per atom in our tests, it missed measured formation enthalpies by 0.06 eV per atom and volumes by 1.7% on average. Its competing phases and elements may have used any of our builds. Put on one zero, their energies agreed within 0.13 meV per atom in nine of ten, but about one magnetic run in fifty ended in another state."}}, "run_times": {"relaxation_and_ground_state": ["The learned potential PET-MAD, first guess at the structure, which DFT may not use (12 atoms): 9 s on 4 vCPUs (AMD EPYC).", "r²SCAN+rVV10 single point, 2 runs (12 atoms): 17 s (24 k-points, spin-polarised) and 19 s (120 k-points) on 4 vCPUs (Intel Xeon).", "r²SCAN+rVV10 relaxation (12 atoms, 24 k-points, 6 steps): 28 s on 4 vCPUs (Intel Xeon).", "r²SCAN+rVV10 single point with band energies (12 atoms, 24 k-points, bands at 56 k-points): 11 s on 16 vCPUs (Intel Xeon).", "r²SCAN+rVV10 single point with band energies (12 atoms, 24 k-points, bands at 4 k-points): 13 s on 4 vCPUs (Intel Xeon).", "Together these used 8.7 vCPU-minutes."]}}